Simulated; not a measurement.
{"formula": "YCo2As2", "space_group": "I4/mmm", "property": "plasma frequency and Fermi velocity", "method": {"name": "r²SCAN", "program": "The DFT code and BoltzTraP2 26.3.1", "known_error": "In our tests on 28 metals, its plasma frequencies missed the measured ones by 13% in the median and were mostly too high, most of all in the magnets Fe and FeSn, at 1.7 and 2.6 times the measured."}, "notes": ["BoltzTraP2 interpolated the bands from 264 irreducible k-points. The sums over the Fermi surface are at 300 K, without spin–orbit coupling. The plasma frequency is Drude's, unscreened. All electrons are taken to have one mean free path λ, which isn't calculated. Correlations that make electrons heavier are left out.", "These are the figures of the magnetic order that is given, and can change much with that order.", "The remaining notes are on the crystal's structure and ground state.", "r²SCAN puts the magnetic metals Cr, Fe and Co too low in energy beside many of their compounds, so one that has been made can seem unstable, most of all where that element is among its competing phases.", "r²SCAN can give a metal moments that are too large, or that the real one lacks, and can choose the wrong order."], "structure": {"cell": {"a": 3.988, "c": 9.867}, "sites": [["Y", "2a", 0, 0, 0], ["Co", "4d", 0, 0.5, 0.25], ["As", "4e", 0, 0, 0.368]], "relaxed_in": "r²SCAN", "starting_structure": "a calculated one from the Open Quantum Materials Database"}, "values": {"plasma_frequency_eV": 4.22, "rms_fermi_velocity_1e5_m_per_s": 5.77, "resistivity_times_mean_free_path_1e-16_ohm_m2": 16.4, "lowest_plasma_frequency_eV": 3.75, "highest_plasma_frequency_eV": 5.02, "resistivity_times_mean_free_path_along_best_axis_1e-16_ohm_m2": 11.7, "resistivity_times_mean_free_path_along_worst_axis_1e-16_ohm_m2": 20.5, "spin_polarisation_of_current_percent": 37}, "ground_state": {"method": "r²SCAN", "program": "dft", "energy_above_hull_meV_per_atom": 102, "magnetic_order": "ferromagnetic"}, "notes_on_the_results": {"notes": ["The plasma frequency is 3.75 eV in the ab plane and 5.02 along c, with a root mean square of 4.22.", "The resistivity times λ is 20.5 × 10⁻¹⁶ Ω m² in the ab plane and 11.7 along c, with a harmonic mean of 16.4.", "The mean plasma frequency is 3.49 eV for the majority spin and 2.37 eV for the minority spin, which add in squares. In these sums the two spins have 0.16 and 0.16 states per eV and atom, with root-mean-square velocities of 6.71 and 4.61 × 10⁵ m/s. With one relaxation time, the current's spin polarisation is 37%, in favour of the majority spin."]}, "run_times": {"this_property": ["r²SCAN single point with band energies (5 atoms, 1,200 k-points, bands at 100 k-points, spin-polarised): 20 s on 4 vCPUs (AMD EPYC).", "r²SCAN single point with band energies, 2 runs (5 atoms, 1,200 k-points, spin-polarised): 10 s (bands at 264 k-points) and 12 s (bands at 320 k-points) on 16 vCPUs (AMD EPYC).", "BoltzTraP2, band interpolation and Boltzmann transport, 2 runs (5 atoms, 7 bands): 12 s (100 irreducible k-points) and 14 s (264 irreducible k-points) on 4 vCPUs (Intel Xeon).", "Together these used 8.9 vCPU-minutes."]}}